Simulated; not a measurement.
{"formula": "Pd2Se3", "space_group": "R-3c", "property": "Bader charges", "method": {"name": "r²SCAN, with Bader's analysis of the density", "program": "our DFT code", "known_error": "In our tests on over 100 crystals, our DFT code's and VASP's mean charges of an element differed by 0.01 e in the median, and by about 0.3 e at most, in perchlorates, where our DFT code's match a calculation with all the electrons."}, "notes": ["A Bader charge is not an oxidation state: in a salt it's usually smaller, and in an alloy it also counts how the atoms share the space.", "Our own script averages the atoms' charges, and gives any maximum of the density on a bond between two like atoms of a non-metal or metalloid to those atoms.", "Electrons between the atoms, as in an electride, count as an atom's unless the density has a maximum there."], "structure": {"cell": {"a": 6.479, "c": 16.862}, "sites": [["Pd", "12c", 0, 0, 0.153], ["Se", "18e", 0.3055, 0, 0.25]], "relaxed_in": "r²SCAN", "starting_structure": "a calculated one from the Alexandria database"}, "values": {"mean_charges_e": {"Pd": 0.28, "Se": -0.19}, "mean_basin_volumes_Å3": {"Pd": 16.4, "Se": 23.1}}, "ground_state": {"method": "r²SCAN", "program": "our DFT code", "energy_above_hull_meV_per_atom": 56, "magnetic_order": "none"}, "notes_on_the_results": {"notes": ["The remaining notes are on the crystal's structure and ground state.", "Another structure of this formula, one from OQMD in space group Pmmn, lies 46 meV per atom below the crystal."]}, "run_times": {"this_property": ["Our DFT code, r²SCAN single point with Bader charges (10 atoms, 448 k-points): 26 s on 4 vCPUs (AMD EPYC)."]}}